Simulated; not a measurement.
{"formula": "SrGa2O4", "space_group": "P2_1/c", "property": "point defect", "of": {"defect": "Li on Sr's site", "site": ["Sr", "4e", 0.2208, 0.6089, 0.2256]}, "method": {"name": "DD-RSH-CAM supercell at one k-point, with the atoms relaxed from where r²SCAN left them after a search in PBEsol, and corrected for its size, with r²SCAN's changes of energy in a larger supercell of 224 atoms", "program": "VASP 6.6.1, with our DFT code for the band gap and the permittivities, and pydefect 0.10.1 for the correction", "known_error": "Four deep acceptors' levels were 0.4 to 1.2 eV deeper than measured; those tests had no larger supercell and no relaxation in the hybrid."}, "notes": ["The remaining notes are on the crystal's structure and ground state.", "The gap in r²SCAN is typically 20 to 30% too narrow, by our tests."], "caution": "Some of these results are doubtful; see the notes after them.", "structure": {"cell": {"a": 8.119, "b": 10.752, "c": 12.002, "beta": 131.05}, "sites": [["Sr", "4e", 0.2035, 0.1532, 0.1994], ["Sr", "4e", 0.2208, 0.6089, 0.2256], ["Ga", "4e", 0.1683, 0.1144, 0.905], ["Ga", "4e", 0.2585, 0.6142, 0.9296], ["Ga", "4e", 0.3486, 0.1371, 0.5677], ["Ga", "4e", 0.4025, 0.6348, 0.593], ["O", "4e", 0.0829, 0.5353, 0.7498], ["O", "4e", 0.1056, 0.2413, 0.4542], ["O", "4e", 0.1852, 0.7164, 0.4163], ["O", "4e", 0.2449, 0.5197, 0.0524], ["O", "4e", 0.3165, 0.0266, 0.0794], ["O", "4e", 0.3144, 0.1165, 0.8355], ["O", "4e", 0.4524, 0.135, 0.472], ["O", "4e", 0.4637, 0.7176, 0.7516]], "relaxed_in": "r²SCAN", "starting_structure": "a calculated one from the Materials Project"}, "values": {"host_band_gap_eV": 6.62, "stable_charges": null, "transition_levels": [{"charges": "+3/+1", "above_valence_band_eV": null, "below_conduction_band_eV": null}, {"charges": "+1/0", "above_valence_band_eV": 1.58, "below_conduction_band_eV": 5.03}, {"charges": "0/-1", "above_valence_band_eV": 2.56, "below_conduction_band_eV": 4.06}], "capture_of_a_carrier": {"charge_before": 0, "captures": "electron", "zero_phonon_line_eV": 4.06, "relaxation_energy_eV": 1.7, "mean_phonon_energy_meV": 52, "huang_rhys_factor": 32.8, "classical_barrier_to_nonradiative_capture_eV": 0.82, "emission_peak_if_radiative_eV": 2.36, "emission_width_at_300_K_eV": 0.8}}, "ground_state": {"method": "r²SCAN", "program": "our DFT code", "energy_above_hull_meV_per_atom": 0, "magnetic_order": "none"}, "notes_on_the_results": {"notes": ["Charges from +3 to −1 were calculated, in a supercell of 112 atoms whose images lie 12.0 Å apart. There, at one mean-value k-point, away from Γ, VASP relaxed 64 defect structures with PBEsol, and then, with r²SCAN, the best at each charge that the defect held. A relaxation stops, often at its first step in the second functional, once it is predicted to gain under 4 meV more in the first or 8 meV in the second, and that gain is counted. One that runs out of steps may have up to 50 meV left. The size correction (after Kumagai and Oba) uses a static permittivity of 8.9 to 13.2 by axis. Each of two sites of Sr had its own search through the charges. The numbers here are for the site Sr2, on which the defect costs least in r²SCAN, to within 0.05 eV, at a charge of 0.", "VASP then relaxed the perfect cell and five of the defect's structures in DD-RSH-CAM, on the same lattice. The perfect cell's atoms moved by up to 0.10 Å, which gained 0.67 eV, and the defect's structures were given the same moves beforehand. The valence-band top is the perfect cell's highest level, moved by r²SCAN's step from its k-point to the true top. The gap of 6.62 eV is DD-RSH-CAM's by our DFT code on r²SCAN's structure, plus the 0.13 eV by which relaxing widened it at the cell's k-point. DD-RSH-CAM's share of exact exchange falls from 100% at short range to 31% at long range, which is the inverse of the crystal's electronic permittivity, and is half way between at 0.4 Å.", "With r²SCAN, VASP also relaxed the states that are stable or nearly so in a larger supercell, of 224 atoms whose images lie 16.1 Å apart, and corrected them likewise. That changed their energies by +0.03 eV at +1, +0.02 eV at 0 and 0.00 eV at −1. DD-RSH-CAM wasn't run in that cell, and its energies at those charges are given the same changes.", "As the Fermi level rises through the gap, the defect's charge seems to go from +3 to +1, then 0, then −1. (+3/+1) isn't settled: at a charge of +2, no state was found that holds its electron, but with a calculated band mass of 0.37 free-electron masses that would be bound too tightly for a hydrogen-like model. Whatever that state's energy, the charges +3 and +1 cross 1.44 eV above the valence-band top and 5.18 eV below the conduction-band bottom. The charge of +1 may not be stable at all, since the state at a charge of +2 may lie lower. (+1/0) lies 1.58 eV above the valence-band top and 5.03 eV below the conduction-band bottom. (0/−1) lies 2.56 eV above the valence-band top and 4.06 eV below the conduction-band bottom.", "Counting from the valence-band top, the study from r²SCAN's energies, in HSE06's gap of 4.5 eV, has (0/−1) at 1.59 eV. That puts (0/−1) 2.94 eV below HSE06's conduction-band bottom. That study's energy at a charge of 0 isn't plain r²SCAN's, whose self-interaction tends to spread a carrier. The trapped hole's energy is taken from its orbital, as calculated in the same structure without that carrier.", "At a charge of −1, it has 3 O at 1.98 to 2.05 Å, where Sr had 5 O at 2.41 to 2.81 Å (of which 2 O are now 3.66 to 3.77 Å away), and lies 1.0 Å off the site. At a charge of 0, with one unpaired electron and 74% of the atoms' spin on one O, it has 3 O at 2.00 to 2.03 Å, where Sr had 5 O at 2.41 to 2.81 Å (of which 2 O are now 3.65 to 4.23 Å away), and lies 1.0 Å off the site. At a charge of +1, it has 4 O at 2.01 to 2.19 Å, where Sr had 5 O at 2.41 to 2.81 Å (of which 1 O is now 3.08 Å away), and lies 0.7 Å off the site, and one O atom has moved 2.2 Å off its site, and two O have formed a bond of 1.45 Å. At a charge of +3, it has 3 O at 1.91 to 2.39 Å, where Sr had 5 O at 2.41 to 2.81 Å (of which 2 O are now 3.39 to 4.72 Å away), and lies 0.9 Å off the site, and 3 O atoms have moved 1.0 to 1.2 Å off their sites, and two O have formed a bond of 1.45 Å.", "The defect's own relaxation in DD-RSH-CAM gained 0.69 eV at +3, 0.24 eV at +1, 0.18 eV at 0 and 0.08 eV at −1. With self-interaction taken out, the study in r²SCAN traps a hole 1.59 eV from the valence-band top, at a charge of 0. Methods can differ by half an eV or more on such a carrier, even on one structure.", "At a charge of 0 the defect can capture an electron from the conduction-band bottom, which frees 4.06 eV. The atoms then move, by 3.9 amu^½ Å in mass-weighted distance, and give 1.70 eV to phonons, so the emission peaks at 2.36 eV. Of that relaxation, 0.24 eV is the correction for the cell's size, mostly for the ions' polarisation beyond it. The motion and its forces are only those within the cell. By the forces that set off that motion, the phonons' mean energy is 52 meV, and so the Huang–Rhys factor is 33. That makes the band 0.70 eV wide at half its height in the cold, and 0.80 eV at 300 K. The two states' parabolas cross 0.82 eV up, which is the classical barrier to capture without light. Any error in DD-RSH-CAM's gap passes into these energies. Stiff modes rule the phonons' mean energy, so the Huang–Rhys factor is a lower bound. This hybrid's light wasn't checked against measurement.", "At a charge of +3 at least one starting structure didn't settle, or rearranged the whole cell, and is left out.", "The levels on the other site are only for information, and are from r²SCAN's energies in the first supercell, counted from HSE06's valence-band top. On Sr1 it costs 0.30 eV more in mid-gap, and has (+1/−1) at 1.10 eV.", "This Li has no valence electron left to give once the defect's charge is −1, so at +1 and +3 the further holes are on the host's atoms. Only the nearest neighbours are listed, so longer bonds may be left out. An element's sites are numbered in the order in which the structure lists them.", "No starting structure put a second hole into the first one's distortion, so a state with two may lie lower than any here, which would deepen its level or add one.", "In the study in r²SCAN, the last hole at a charge of +1 is bound hardly more deeply, if at all, than one that traps itself in the perfect crystal, which gains 1.16 eV with its self-interaction avoided. So it may belong or pass to the host, and that charge may not be stable. In our tests on nine oxides of Zn, Cd or main-group metals, DD-RSH-CAM's gap was always wider than the measured one, by 0.7 eV on average. So this gap may be too wide, and levels may lie nearer one edge or both than is given."]}, "run_times": {"this_property": ["Our DFT code, r²SCAN DFPT permittivity and Born charges with their ground state (56 atoms, 16 k-points, further k-points of its own for the field's response): 1.8 min on 16 vCPUs (AMD EPYC).", "Our DFT code, RPA@r²SCAN dielectric matrix at one q-point with its ground state (56 atoms, 1 k-point, 3,296 empty bands, 100 eV screening cutoff): 6.2 min on 16 vCPUs (Intel Xeon).", "Our DFT code, DD-RSH-CAM single point (56 atoms, 8 k-points): 5.1 min on 32 vCPUs (Intel Xeon).", "Our DFT code, DD-RSH-CAM's screened stand-in single point with band energies (56 atoms, 8 k-points, bands at 5 k-points): 7.2 min on 32 vCPUs (Intel Xeon).", "Our DFT code, r²SCAN single point (56 atoms, 16 k-points): 11 s on 16 vCPUs (AMD EPYC).", "Our DFT code, HSE06 single point with band energies (56 atoms, 8 k-points, bands at 5 k-points): 5.8 min on 32 vCPUs (AMD EPYC).", "Our DFT code, r²SCAN single point with band energies (56 atoms, 36 k-points, bands at 4 k-points): 20 s on 16 vCPUs (AMD EPYC).", "Our DFT code, r²SCAN DFPT Γ-point phonons, permittivity and Born charges with their ground state (56 atoms, 16 k-points, further k-points of its own for the field's response): 9.4 min on 16 vCPUs (AMD EPYC).", "pydefect, finite-size charge corrections, 78 runs: 2 to 4 s each on 4 vCPUs, summing to 3.5 min.", "Its runs, timed or not, include those on the perfect crystal, and the semilocal search for the defect's structures."]}}